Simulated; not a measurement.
{"formula": "Ni2MnBr6", "space_group": "C2/m", "property": "refractive index and optical absorption", "method": {"name": "r²SCAN+U+rVV10 by independent particles, moved to HSE06's gap, without excitons, local fields, phonons or spin–orbit coupling", "program": "dft", "known_error": "We have no test on magnets, and in our tests on 54 other crystals with direct gaps over 1.2 eV, it missed the refractive index measured below the gap by 3% on average."}, "notes": ["In a magnet one shift for all transitions is crude, and those within an ion's own shell, which colour many such crystals, are missing. Local fields would lower the index and the absorption most for light polarised perpendicular to its layers. In our tests on four layered semiconductors, that index less the one within the layers was 0.2 to 0.6 too high, so a large birefringence may be half the real one, and a small one many times too small or of the wrong sign.", "The onsets share the error of HSE06's gap. In our tests on 44 magnetic insulators of 3d metals, HSE06 missed the measured gap, mostly an edge of absorption, by 0.7 eV on average, and was usually too wide.", "The remaining notes are on the crystal's structure and ground state.", "In our tests on five chlorides and bromides, the gap in r²SCAN with a U was up to 1.5 eV too narrow.", "r²SCAN+U+rVV10 can choose the wrong magnetic order, or give one to a crystal that really has none."], "structure": {"cell": {"a": 13.976, "b": 3.718, "c": 8.954, "beta": 106.21}, "sites": [["Ni", "4i", 0.3319, 0, 0.6634], ["Mn", "2a", 0, 0, 0], ["Br", "4i", 0.0372, 0, 0.3102], ["Br", "4i", 0.2987, 0, 0.3684], ["Br", "4i", 0.3587, 0, 0.9596]], "relaxed_in": "r²SCAN+U+rVV10 (U = 2.4 eV on Ni and 1.7 eV on Mn)", "starting_structure": "a calculated one from the Alexandria database"}, "values": {"refractive_index_at_long_wavelengths": 2.03, "electronic_permittivity": 4.13, "refractive_index_at_589_nm": 2.1, "refractive_index_at_589_nm_by_polarisation": {"at 28° from a": 2.04, "along b": 2.13, "at 44° from c": 2.13}, "birefringence_at_long_wavelengths": 0.073, "birefringence_at_589_nm": 0.088, "abbe_number": 20, "onset_of_direct_absorption_at_1_per_μm_eV": 3.32, "onset_above_band_gap_eV": 0.27, "onset_of_direct_absorption_at_10_per_μm_eV": 3.98, "direct_absorption_at_589_nm_per_μm": 0, "efficiency_of_an_ideal_solar_cell_0.5_μm_thick_by_direct_absorption_percent": 2.0}, "ground_state": {"method": "r²SCAN+U+rVV10", "program": "dft", "energy_above_hull_meV_per_atom": 8, "magnetic_order": "antiferromagnetic"}, "notes_on_the_results": {"notes": ["Every transition is moved up by 0.90 eV, which makes the least direct gap 3.07 eV, as in HSE06. That is also its band gap, to within 0.02 eV.", "The transition across r²SCAN+U+rVV10's least direct gap is forbidden or nearly so: its Kane energy 2|p|²/m is under 0.01 eV. The first transition at that point whose mean Kane energy is 1 eV or more lies 1.29 eV higher.", "Some polarisation reaches 1 per μm at 3.31 eV, and at 3.84 eV all of them do, a spread of 0.53 eV. The first polarisation lies at 46° from c and the last at 19° from c, 66° apart. In between, the strongest absorption falls back to 1.1 per μm, at 3.82 eV.", "Up to 10 eV, the mean ε₂, smoothed by 0.1 eV, has peaks of 0.50 at 3.6 eV, 2.5 at 4.2 eV, 2.0 at 5.4 eV and 6.4 at 8.4 eV.", "Sunlight (AM1.5G) offers 1.6 mA/cm² above the band gap of 3.06 eV, of which a film 500 nm thick on a mirror, with no reflection at its front, absorbs 0.8. With only the radiative loss of a perfect absorber with that gap, a film's efficiency would be 2.0%."]}, "run_times": {"this_property": ["HSE06 single point with band energies (18 atoms, 24 k-points, bands at 6 k-points, spin-polarised): 2.1 min on 16 vCPUs (Intel Xeon).", "r²SCAN+U+rVV10 single point with independent-particle optics (18 atoms, 100 k-points, 205 bands, k·p interpolation between the k-points, spin-polarised): 3.2 min on 16 vCPUs (Intel Xeon).", "r²SCAN+U+rVV10 single point with independent-particle optics (18 atoms, 100 k-points, 1 k-point for the optics, 62 empty bands, spin-polarised): 76 s on 16 vCPUs (Intel Xeon).", "Together these used 1.7 vCPU-hours."]}}